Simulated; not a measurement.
{"formula": "ZrSi2", "space_group": "Cmcm", "property": "dilute substitutional solute", "of": {"solute": "Ba"}, "method": {"name": "r²SCAN supercell, relaxed in a fixed cell and corrected for its strain", "program": "dft", "known_error": "In pure non-magnetic metals, plain r²SCAN missed 22 measured heats of solution by 0.13 eV on average and up to 0.5, 32 changes of volume by 0.6 Å³ and up to 3.8, with transition metals' the worst, and 18 bindings with a vacancy by 0.07 eV and up to 0.2, and all three heats at saturation were 0.3 to 0.7 eV too high; no compound was checked."}, "notes": ["One atom of Ba took the place of one of Zr or Si in a supercell of 54 atoms that repeats every 9.3 Å, and the atoms were relaxed in the fixed cell. Each of three unlike sites was calculated.", "No site between the atoms was calculated. Each relaxation kept its starting symmetry, so a lower form with less would have been missed. Zero-point motion and the entropy of vibrations are left out.", "An element's sites are numbered in the order in which the structure lists them."], "caution": "Some of these results are doubtful; see the notes after them.", "structure": {"cell": {"a": 3.687, "b": 14.87, "c": 3.666}, "sites": [["Zr", "4c", 0, 0.1059, 0.25], ["Si", "4c", 0, 0.4483, 0.25], ["Si", "4c", 0, 0.7497, 0.25]], "relaxed_in": "r²SCAN", "starting_structure": "a measured one from the Crystallography Open Database"}, "values": {"replaces": "Zr", "heat_of_solution_from_its_element_eV": 2.86, "chemical_potential_of_the_replaced_atom_for_that_heat_from_its_element_eV": -1.97, "heat_of_solution_at_saturation_eV": 4.23, "change_of_volume_Å3_per_solute_atom": 22.9}, "ground_state": {"method": "r²SCAN", "program": "dft", "energy_above_hull_meV_per_atom": 0, "magnetic_order": "none"}, "notes_on_the_results": {"notes": ["Its heat of solution on Zr is 2.86 eV, counted from bcc Ba (space group Im-3m). That is for the growth of the host that favours the solute most, with a chemical potential, counted from the element at 0 K, of −1.97 eV for Zr, in equilibrium with elemental Si. It would be 4.64 eV on Si2 and 5.45 eV on Si1, in the growth that favours each. At saturation the heat on Zr is 4.23 eV, with chemical potentials, counted from the elements at 0 K, of −1.34 eV for Ba and −1.95 eV for Zr, in equilibrium with solid BaSi₂ from the Materials Project. The higher that is, the less dissolves.", "Relaxing moves the nearest atoms: 10 Si by 0.12 Å outwards on average. By the cell's stress and the host's bulk modulus, each atom of Ba would swell the crystal by 22.9 Å³, or 137% of a mean atom's volume. For the fixed cell's strain, 0.16 eV has been taken off its energy there. For so large a misfit, larger cells changed the heats by up to 0.2 eV in our tests. No moment was put on the solute."]}, "run_times": {"this_property": ["Choice of a supercell: 2 s on 16 vCPUs (Intel Xeon).", "r²SCAN single point, 3 runs (6 atoms, 1,728 k-points): 17 to 21 s each on 4 vCPUs (AMD EPYC), summing to 55 s.", "r²SCAN single point, 6 runs (54 atoms): from 28 s (16 k-points, spin-polarised) to 1.7 min (192 k-points) on 16 vCPUs (AMD EPYC), summing to 6.0 min.", "r²SCAN relaxation in a fixed cell, 6 runs (54 atoms, 16 k-points): from 18 s (4 steps) to 33 s (6 steps) on 16 vCPUs (AMD EPYC), summing to 2.5 min.", "Together these used 2.3 vCPU-hours.", "Its runs, timed or not, include those on the perfect crystal, but not any shared ones behind its elements' energies and its competing phases."]}}